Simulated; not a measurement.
{"series": "The hops that limit the travel of guests between the sites in bcc W", "what_changes": "the guest", "about": "These values are gathered from the members' own records, and the series may have further members that aren't given here. A pair of members is compared in the methods that have both. The methods disagree on it if two put it in opposite orders, each by more than any stated margin, and it's otherwise too close to tell if one is within that margin. Signs are counted likewise. A percentage is null where the mean size is within the margin. Agreement between methods doesn't show that they're right.", "quantities": [{"quantity": "the migration volume, in Å³", "methods_and_checks": ["Plane-wave PAW DFT, from supercells' stresses, with each method on its own lattice. This kind missed its check against measurements. The main methods missed five measured migration volumes, all small and four of them in metals, by 93% of their mean size on average, and one in its sign. PBEsol came within 15% on average of ten activation volumes of diffusion in Cu, Ag, Au and Al, but those are mostly the vacancy's formation. Five interstitials' anisotropies at rest in bcc metals came within 4% on average, though four were measured only as one range. No compound or saddle's anisotropy was checked. The k-mesh suits the barrier and the migration volume, in which its error mostly cancels, but is coarse for each state's own relaxation volume and dipole. "], "members": [{"member": "an interstitial B", "PBEsol": 0.8, "r²SCAN": 0.9, "RPBE": 1.0}, {"member": "an interstitial C", "PBEsol": 1.2, "r²SCAN": 1.3, "RPBE": 1.4}, {"member": "an interstitial F", "PBEsol": 0.2, "r²SCAN": 0.1, "RPBE": 0.3}, {"member": "an interstitial H", "PBEsol": 0.1, "r²SCAN": 0.1, "RPBE": 0.1}, {"member": "an interstitial He", "PBEsol": 0.3, "r²SCAN": 0.3, "RPBE": 0.3}, {"member": "an interstitial N", "PBEsol": 1.6, "r²SCAN": 1.5, "RPBE": 1.7}, {"member": "an interstitial O", "PBEsol": -0.5, "r²SCAN": -0.5, "RPBE": -0.5}], "agreement": {"margin": 0.7, "all methods": {"on_each_member's_sign": {"agree": 3, "disagree": 0, "too_close_to_tell": 4}, "on_each_pair's_order": {"agree": 10, "disagree": 0, "too_close_to_tell": 11}}, "r²SCAN against PBEsol": {"on_each_member's_sign": {"agree": 3, "disagree": 0, "too_close_to_tell": 4}, "on_each_pair's_order": {"agree": 10, "disagree": 0, "too_close_to_tell": 11}, "mean_difference": 0.0, "mean_absolute_difference_as_percent_of_the_mean_size": null, "mean_absolute_difference_in_changes_between_members_as_percent_of_their_mean_size": 11.0}, "RPBE against PBEsol": {"on_each_member's_sign": {"agree": 3, "disagree": 0, "too_close_to_tell": 4}, "on_each_pair's_order": {"agree": 10, "disagree": 0, "too_close_to_tell": 11}, "mean_difference": 0.0857, "mean_absolute_difference_as_percent_of_the_mean_size": null, "mean_absolute_difference_in_changes_between_members_as_percent_of_their_mean_size": 12.1}}}]}